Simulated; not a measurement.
{"formula": "ZnIn2Se4", "space_group": "I-4", "property": "large polarons", "method": {"name": "r²SCAN+rVV10, by Fröhlich's model and Feynman's solution of it, from the band masses, the Born charges and the vibrations at Γ, with the response to a field in r²SCAN", "program": "dft", "known_error": "In our tests on six simple semiconductors and halides, the electrons' coupling lay within 20% of the value that follows from measurements in five (listed by Devreese, arXiv:cond-mat/0004497) and was half of it in CuCl (whose measured phonon we took from memory), and holes, edges of d or f bands and compounds of Pb, Bi or Po weren't tested."}, "notes": ["Spin–orbit coupling is left out. Where an edge is made of the levels of In or Se, other than s levels, it can change that carrier's mass severalfold, and the other values change with the mass.", "Masses are in electron masses, at the polar phonons' energy from each band edge, and α is the Fröhlich coupling. The model leaves out short-range forces, which can trap a carrier whatever its α.", "The remaining notes are on the crystal's structure and ground state.", "The gap in r²SCAN+rVV10 is typically 20 to 30% too narrow, by our tests."], "caution": "Some of these results are doubtful; see the notes after them.", "structure": {"cell": {"a": 5.702, "c": 11.535}, "sites": [["Zn", "2a", 0, 0, 0], ["In", "2b", 0, 0, 0.5], ["In", "2c", 0, 0.5, 0.25], ["Se", "8g", 0.2153, 0.2635, 0.8685]], "relaxed_in": "r²SCAN+rVV10", "starting_structure": "a measured one from the Crystallography Open Database"}, "values": {"electron_frohlich_coupling": 0.417, "electron_polaron_binding_meV": 11, "electron_polaron_mass_m_e": 0.16, "hole_frohlich_coupling": 0.872, "hole_polaron_binding_meV": 22, "hole_polaron_mass_m_e": 0.72, "mean_longitudinal_polar_phonon_meV": 25}, "ground_state": {"method": "r²SCAN+rVV10", "program": "dft", "energy_above_hull_meV_per_atom": 0, "magnetic_order": "none"}, "notes_on_the_results": {"notes": ["ε∞ is 6.87 and ε₀ is 10.2, and 1/ε∞ − 1/ε₀, as a mean over directions, is 0.0471. The longitudinal polar modes that screen most lie between 13 and 30 meV.", "Electrons, at Γ: the conductivity mass is 0.14, and α uses ⟨√m⟩² = 0.14. Summed over the polar modes, α is 0.42, and with a mean phonon of 25 meV the length √(ħ/2mω) is 32.5 Å. The polaron is bound by 10.7 meV, and its mass is 0.16.", "Holes, at Γ: the conductivity mass is 0.59, and α uses ⟨√m⟩² = 0.62, over 2 bands. Summed over the polar modes, α is 0.87, and with a mean phonon of 25 meV the length √(ħ/2mω) is 15.5 Å. The polaron is bound by 22.4 meV, and its mass is 0.72. With the band's anisotropy, the coupling adds to the polaron's mass, to first order, as α = 1.12 would in a round band. By direction and band, the masses run from about 0.12 to 5.2 or more, so one mass stands for them only roughly. The band is no ellipsoid, and by a rough estimate its warping could change the polaron's mass by a tenth to a fifth.", "Each band within 0.12 eV of an edge is calculated out to 0.4 Å⁻¹ from it, and interpolated smoothly between the calculated directions. The conductivity mass is from the carriers' mean squared speed in those bands, by Boltzmann's weights. Their kT is set to two fifths of the phonons' energy, so that a parabolic band's current would be carried at that energy.", "For the coupling and the range of masses, a band is taken as a parabola in each direction, which understates α and the polaron's mass where it flattens further out. Where it doesn't reach the phonons' energy, the parabola is fitted where it comes nearest to that, and is rough. In the coupling, a split-off band counts by its Boltzmann factor at 300 K, or is left out if it's over 0.04 eV away and flat in some direction. A polaron's mass is the conductivity mass times the factor that Feynman's whole solution gives for the ellipsoid that best fits its band.", "With so narrow a calculated gap, ε∞ and a light band's mass can be far off, and the polarons' values with them."]}, "run_times": {"this_property": ["r²SCAN+rVV10 finite-difference Γ-point phonons with their ground state (7 atoms, 128 k-points): 55 s on 16 vCPUs (AMD EPYC).", "r²SCAN DFPT permittivity and Born charges with their ground state (7 atoms, 128 k-points, 128-point k-mesh for the density and further k-points of its own for the field's response): 40 s on 16 vCPUs (AMD EPYC).", "r²SCAN+rVV10 single point with band energies, 2 runs (7 atoms, 4×4×4 k-mesh): 10 s (bands at 49 k-points) and 58 s (bands at 169 k-points) on 4 vCPUs.", "Together these used 30 vCPU-minutes."]}}